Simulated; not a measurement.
{"formula": "C7H15N3O5", "space_group": "P2_1", "property": "band gap", "method": {"name": "HSE06, without phonons or spin–orbit coupling, but for the values that name the coupling", "program": "dft", "known_error": "In our tests on crystals of molecules or rare-gas atoms, HSE06's gap was 2 to 4.6 eV narrower than our G₀W₀'s and 3.8 narrower than one measured band gap, though 0.3 above one edge of absorption."}, "notes": ["Coordinates of k are in the reciprocal axes of the conventional cell."], "structure": {"cell": {"a": 7.623, "b": 5.313, "c": 12.057, "beta": 103.03}, "sites": [["C", "2a", 0.0959, 0.005, 0.2519], ["C", "2a", 0.2148, 0.0154, 0.7307], ["C", "2a", 0.2273, 0.1981, 0.9155], ["C", "2a", 0.2523, 0.1873, 0.2853], ["C", "2a", 0.3025, 0.4107, 0.9982], ["C", "2a", 0.3258, 0, 0.642], ["C", "2a", 0.3394, 0.2308, 0.1852], ["H", "2a", -0.011, 0.3934, 0.4856], ["H", "2a", -0.0007, 0.0797, 0.1788], ["H", "2a", 0.0291, 0.9791, 0.3222], ["H", "2a", 0.0757, 0.0587, 0.6877], ["H", "2a", 0.1226, 0.4429, 0.1065], ["H", "2a", 0.1433, 0.8233, 0.2277], ["H", "2a", 0.1653, 0.5432, 0.5291], ["H", "2a", 0.2078, 0.3646, 0.3151], ["H", "2a", 0.2152, 0.8277, 0.7678], ["H", "2a", 0.2535, 0.5914, 0.96], ["H", "2a", 0.3301, 0.0182, 0.4461], ["H", "2a", 0.3776, 0.3235, 0.8055], ["H", "2a", 0.4491, 0.4131, 0.0129], ["H", "2a", 0.4493, 0.9226, 0.3537], ["H", "2a", 0.4892, 0.2052, 0.4134], ["O", "2a", 0.1186, 0.0429, 0.9371], ["O", "2a", 0.1196, 0.3763, 0.5048], ["O", "2a", 0.2652, 0.8531, 0.5583], ["O", "2a", 0.471, 0.1157, 0.6543], ["O", "2a", 0.4813, 0.1247, 0.1796], ["N", "2a", 0.2494, 0.3849, 0.1046], ["N", "2a", 0.2847, 0.1958, 0.8188], ["N", "2a", 0.3885, 0.0792, 0.3806]], "relaxed_in": "r²SCAN+rVV10", "starting_structure": "a measured one from the Crystallography Open Database"}, "values": {"band_gap_eV": 6.64, "gap_type": "direct", "valence_top_at": "zone-boundary point k = (0, 0, 0.5)", "conduction_bottom_at": "zone-boundary point k = (0, 0, 0.5)", "least_direct_gap_eV": 6.64, "band_gap_with_spin_orbit_eV": 6.64}, "ground_state": {"method": "r²SCAN+rVV10", "program": "dft", "energy_above_hull_meV_per_atom": 109, "band_gap_eV": 5.41, "magnetic_order": "none"}, "notes_on_the_results": {"notes": ["The conduction bands are as low at Γ, to within 0.01 eV.", "Spin–orbit coupling doesn't change the gap in r²SCAN on this structure, and so is taken not to change HSE06's."]}, "run_times": {"this_property": ["HSE06 single point with band energies (60 atoms, 12 k-points, bands at 6 k-points): 30 s on 16 vCPUs (AMD EPYC).", "r²SCAN single point, 2 runs (60 atoms): 6 s (18 k-points) and 22 s (80 k-points) on 16 vCPUs (AMD EPYC).", "r²SCAN single point with band energies, 2 runs (60 atoms, 18 k-points): 11 s (bands at 7 k-points) and 33 s (bands at 72 k-points) on 16 vCPUs (AMD EPYC).", "r²SCAN+SOC single point with band energies (60 atoms, 18 k-points, with a search for the band edges over many further k-points): 2.0 min on 16 vCPUs (AMD EPYC).", "Together these used 59 vCPU-minutes.", "Of these, the runs added for a study of the band edges with spin–orbit coupling (methods run: r²SCAN, r²SCAN+SOC) used 51 vCPU-minutes.", "A calculation may also rest on runs that weren't added for it."]}}